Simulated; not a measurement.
{"property": "binding energies and charge levels of a defect pair", "host": "β-Ga₂O₃", "formula": "Ga2O3", "space_group": "C2/m", "defect": "S on a site of O next to a vacancy of O", "symbol": "S_O–v_O", "method": "The defects' values and the gaps are calculated by DFT, and not measured. The main ones are the hybrid HSE06's, with PBE0's and r²SCAN's beside them where those were obtained. The program is the DFT code, a plane-wave PAW code, at 420 eV, with one mean-value k-point in each supercell. In every functional the cell is held at r²SCAN's lattice, and the host's sites and the distances between them are r²SCAN's. At each charge r²SCAN relaxed many starts in the small cell (sites, bonds made or broken, spins and random moves), and the best of those in the main cell. HSE06 then relaxed the best few at the charges that might be stable, with further starts where a carrier might settle on one atom. PBE0, whose gap is wider, relaxed HSE06's lowest states again. Charged cells have Kumagai and Oba's correction (Phys. Rev. B 89, 195205), by our own code, with the static permittivity. Band edges are the perfect crystal's in the same functional, a hybrid's from a coarse mesh plus r²SCAN's change to a fine one, and they aren't shifted to the measured gap. As a check of the size, r²SCAN's lowest structures were relaxed again in the large cell. There is no spin–orbit coupling, dispersion term or vibrational energy. Each run's spin is collinear and fixed. Open shells with no net spin were tried only on dangling bonds in a covalent crystal, or where some moments had turned over by themselves. Holes on separate anions were mostly tried only with parallel spins, so their net spin is undecided.", "known_error": "Against 60 measured levels of pairs, most of them in Si and none a deep one in an oxide, this method's HSE06 missed by 0.09 eV on average and by at most 0.42, so close levels or spins may be in the wrong order, and 14 of the 60 came out metastable or at or beyond a band's edge. Against 18 measured binding energies HSE06 missed by 0.21 eV on average and by at most 0.74, nearly always binding too strongly. Other functionals' values weren't checked against measurements. Levels in wide-gap oxides and nitrides are probably less sure, since they move with the share of exact exchange. The large cell moved about 95% of r²SCAN's levels and bindings by 0.09 eV or less, though it tends to move a layered host's further. Searching 61 defects again, with three times the random moves, found a lower state in HSE06 for 5 of them, by 0.2 to 0.5 eV, and at 7 of 183 stable charges.", "definitions": "The two parts are nearest neighbours of their kinds of site, and an interstitial lies beside its partner or on an atom beside it. A binding energy is the separate parts' energy less the pair's, so it's positive where they attract. At a fixed charge the parts share it in the cheapest way that their counted states allow, which may leave a hole (h⁺) or an electron (e⁻) to the crystal. At a given Fermi level each has its own stable charge, and electrons come and go at that level. A neutral defect is the lowest of its neutral state and its charged ones with their carriers given to the crystal, at the band's edge or self-trapped. Each charge has the lowest sites, shape and spin that were found for it, so a level may join states on unlike sites. Levels are thermodynamic. Stable charges, structures and unlabelled values are HSE06's. A level at or just beyond an edge is of a localised state, and may lie inside the real gap, above all where HSE06's is too narrow. Another functional's values are for the same charges, from its own valence band, and may lie outside its own gap. They're left out where no such state was obtained in it, or its lowest isn't counted. A state isn't counted if a carrier has over 30% of its weight spread on the far half of the atoms, so shallow, hydrogen-like levels are missing, and such a donor or acceptor shows as charged across the gap. Nor is one in which the host breaks down at an extreme charge, by joining its anions with more holes than the parts bring or by further atoms leaving their sites, though most that have a milder charge's shape do count, as do most pairs with v_O at +2. Such states weren't searched in full. A state's energy is its cell's less the perfect cell's, with its electrons exchanged at the valence band's top and no reservoir for its atoms. Its nearest atoms are in Å from its middle. An atom's moment is the spin in its share of the cell, which can be a neighbour's dangling bond's. A small v is a vacancy.", "notes_with_values_in_HSE06_unless_they_name_another_method": ["Some of these results are doubtful; see the notes after them."], "band_gap_eV": {"HSE06": 4.18, "PBE0": 4.9, "r2SCAN": 3.03}, "binding_energies": {"at_fixed_charge": [{"reaction": "S_O(+4) + v_O(+2) → S_O–v_O(+6)", "binding_eV": {"HSE06": -1.87, "PBE0": -1.87, "r2SCAN": -1.84}}, {"reaction": "S_O(+2) + v_O(+2) → S_O–v_O(+4)", "binding_eV": {"HSE06": -0.33, "PBE0": -0.33, "r2SCAN": -0.28, "r2SCAN_in_the_large_cell": -0.25}}, {"reaction": "S_O(0) + v_O(+2) → S_O–v_O(+2)", "binding_eV": {"HSE06": 0.55, "PBE0": 0.55, "r2SCAN": 0.57, "r2SCAN_in_the_large_cell": 0.61}}, {"reaction": "S_O(0) + v_O(0) → S_O–v_O(0)", "binding_eV": {"HSE06": 0.07, "PBE0": 0.06, "r2SCAN": 0.07, "r2SCAN_in_the_large_cell": 0.05}}], "by_fermi_level_in_HSE06": [{"fermi_level": "the host's own trapped hole's", "reaction": "S_O(+4) + v_O(+2) → S_O–v_O(+6)", "doubt": "Undecided, since in HSE06 it would move by -1.3 eV with the rearranged states that aren't counted.", "binding_eV": {"HSE06": -1.87}}, {"fermi_level": "mid-gap", "reaction": "S_O(0) + v_O(+2) → S_O–v_O(+2)", "binding_eV": {"HSE06": 0.55}}, {"fermi_level": "the conduction band's bottom", "reaction": "S_O(0) + v_O(0) → S_O–v_O(0)", "binding_eV": {"HSE06": 0.07}}], "between_neutral_defects_in_HSE06": {"binding_eV": {"HSE06": 0.07}, "with_their_carriers_in_the_crystal": []}}, "stable_charges_in_HSE06": [6, 4, 2, 0], "charge_transition_levels": [{"transition": "(+6/+4)", "above_valence_band_eV": {"HSE06": 0.41, "PBE0": 0.8, "r2SCAN": -0.53}, "below_conduction_band_in_HSE06_eV": 3.77}, {"transition": "(+4/+2)", "above_valence_band_eV": {"HSE06": 1.11, "PBE0": 1.5, "r2SCAN": 0.21, "r2SCAN_in_the_large_cell": 0.21}, "below_conduction_band_in_HSE06_eV": 3.07}, {"transition": "(+2/0)", "above_valence_band_eV": {"HSE06": 2.99, "PBE0": 3.38, "r2SCAN": 2.05, "r2SCAN_in_the_large_cell": 2.06}, "below_conduction_band_in_HSE06_eV": 1.19}], "levels_of_metastable_charges_between": [{"transition": "(+4/+3)", "above_valence_band_eV": {"HSE06": 2.1, "r2SCAN": 0.95}, "below_conduction_band_in_HSE06_eV": 2.09}, {"transition": "(+3/+2)", "above_valence_band_eV": {"HSE06": 0.13, "r2SCAN": -0.52}, "below_conduction_band_in_HSE06_eV": 4.06}, {"transition": "(+2/+1)", "above_valence_band_eV": {"HSE06": 3.58, "r2SCAN": 2.56}, "below_conduction_band_in_HSE06_eV": 0.6}, {"transition": "(+1/0)", "above_valence_band_eV": {"HSE06": 2.41, "r2SCAN": 1.53}, "below_conduction_band_in_HSE06_eV": 1.78}], "parts_alone": {"S_O": {"stable_charges_in_HSE06": [4, 2, 0], "charge_transition_levels": [{"transition": "(+4/+2)", "above_valence_band_eV": {"HSE06": 1.18, "PBE0": 1.57, "r2SCAN": 0.25, "r2SCAN_in_the_large_cell": 0.26}, "below_conduction_band_in_HSE06_eV": 3.0}, {"transition": "(+2/0)", "above_valence_band_eV": {"HSE06": 1.55, "PBE0": 1.94, "r2SCAN": 0.64, "r2SCAN_in_the_large_cell": 0.64}, "below_conduction_band_in_HSE06_eV": 2.63}], "levels_of_metastable_charges_between": [{"transition": "(+4/+3)", "above_valence_band_eV": {"HSE06": 1.83, "r2SCAN": 0.7}, "below_conduction_band_in_HSE06_eV": 2.35}, {"transition": "(+3/+2)", "above_valence_band_eV": {"HSE06": 0.53, "r2SCAN": -0.2}, "below_conduction_band_in_HSE06_eV": 3.65}, {"transition": "(+2/+1)", "above_valence_band_eV": {"HSE06": 2.06, "PBE0": 2.45, "r2SCAN": 0.9, "r2SCAN_in_the_large_cell": 0.9}, "below_conduction_band_in_HSE06_eV": 2.13}, {"transition": "(+1/0)", "above_valence_band_eV": {"HSE06": 1.05, "PBE0": 1.43, "r2SCAN": 0.38, "r2SCAN_in_the_large_cell": 0.38}, "below_conduction_band_in_HSE06_eV": 3.14}]}, "v_O": {"stable_charges_in_HSE06": [2, 0], "charge_transition_levels": [{"transition": "(+2/0)", "above_valence_band_eV": {"HSE06": 2.75, "PBE0": 3.14, "r2SCAN": 1.8, "r2SCAN_in_the_large_cell": 1.79}, "below_conduction_band_in_HSE06_eV": 1.43}], "levels_of_metastable_charges_between": [{"transition": "(+2/+1)", "above_valence_band_eV": {"HSE06": 3.31, "PBE0": 3.69, "r2SCAN": 2.27, "r2SCAN_in_the_large_cell": 2.26}, "below_conduction_band_in_HSE06_eV": 0.88}, {"transition": "(+1/0)", "above_valence_band_eV": {"HSE06": 2.2, "PBE0": 2.58, "r2SCAN": 1.32, "r2SCAN_in_the_large_cell": 1.31}, "below_conduction_band_in_HSE06_eV": 1.98}]}}, "states": [{"method": "HSE06", "charge": 6, "stable_for_fermi_levels_eV": [0.0, 0.41], "net_spin_μB": 0, "structure": "One S lies between the sites, with 2 O at 1.58 to 1.59 Å and 1 Ga at 2.32 Å. A 3-fold site of O is empty, 1.11 Å from the S. A 3-fold site of O is empty, 3.15 Å from the S. The two empty sites are 3.04 Å apart. Of the host's other atoms, these have drawn together: Ga–Ga from 3.61 to 2.78 Å. Of the host's other atoms, these have drawn apart: Ga–O from 1.94 to 2.85 Å, Ga–O from 1.94 to 2.67 Å and O–Ga from 1.94 to 2.75 Å.", "energy_eV": {"HSE06": 225.087}, "of_which_Kumagai_Oba_correction_eV": 4.908, "nearest_atoms": ["S 0.64 -0.96 -0.36", "O 1.51 0.34 -0.62", "O 1.68 -2.09 -0.76", "Ga -0.74 3.74 1.55", "Ga -0.73 -2.78 1.61", "Ga -0.88 -1.00 -2.11", "Ga -0.90 0.47 1.96", "O -2.37 0.46 0.87", "O -0.90 2.11 2.81", "O 1.14 3.44 1.95", "Ga -1.07 2.10 -2.52"], "next_state_found": {"method": "HSE06", "higher_by_eV": {"HSE06": 0.26}, "net_spin_μB": 0, "structure": "One S lies between the sites, with 2 O at 1.58 to 1.60 Å and 1 Ga at 2.32 Å. A 3-fold site of O is empty, 3.18 Å from the S. A 3-fold site of O is empty, 1.10 Å from the S. The two empty sites are 3.04 Å apart. Of the host's other atoms, these have drawn together: Ga–Ga from 3.61 to 2.85 Å. Of the host's other atoms, these have drawn apart: Ga–O from 1.94 to 2.68 Å, O–Ga from 1.94 to 2.80 Å and Ga–O from 1.94 to 2.80 Å."}}, {"method": "HSE06", "charge": 4, "stable_for_fermi_levels_eV": [0.41, 1.11], "net_spin_μB": 0, "structure": "One S lies between the sites, with 1 O at 1.62 Å and 3 Ga at 2.38 to 2.39 Å. A 3-fold site of O is empty, 1.70 Å from the S. A 3-fold site of O is empty, 1.71 Å from the S. The two empty sites are 3.04 Å apart.", "energy_eV": {"HSE06": 225.909}, "of_which_Kumagai_Oba_correction_eV": 2.35, "nearest_atoms": ["S -0.30 0.00 0.41", "O -1.90 0.00 0.63", "Ga 0.55 3.24 -1.58", "Ga 0.62 0.00 -1.79", "Ga 0.56 -3.25 -1.59", "Ga 0.73 1.48 1.97", "Ga 0.73 -1.47 1.97", "O 0.72 -1.58 -2.77", "O 0.71 1.57 -2.79", "O -1.30 2.90 -1.96", "O 1.78 0.00 2.07", "O -1.31 -2.93 -1.97"], "next_state_found": {"method": "HSE06", "higher_by_eV": {"HSE06": 0.44}, "net_spin_μB": 0, "structure": "One S lies between the sites, with 1 O at 1.69 Å and 2 Ga at 2.43 Å. A 3-fold site of O is empty, 1.48 Å from the S. A 3-fold site of O is empty, 1.66 Å from the S. The two empty sites are 3.10 Å apart. Of the host's other atoms, these have drawn apart: Ga–O from 1.94 to 2.94 Å."}}, {"method": "HSE06", "charge": 3, "stable_for_fermi_levels_eV": null, "net_spin_μB": 1, "structure": "One S lies between the sites, with 4 Ga at 2.30 to 2.94 Å and 4 O at 2.62 to 2.91 Å. A 3-fold site of O is empty, 1.15 Å from the S. A 3-fold site of O is empty, 1.95 Å from the S. The two empty sites are 3.10 Å apart. Its largest moments, in μB, are 0.61 on S, 0.15 on O and 0.14 on O.", "energy_eV": {"HSE06": 228.005}, "of_which_Kumagai_Oba_correction_eV": 1.327}, {"method": "HSE06", "charge": 2, "stable_for_fermi_levels_eV": [1.11, 2.99], "net_spin_μB": 0, "structure": "One S lies 0.54 Å from a 3-fold site of O, with 4 Ga at 2.23 to 2.86 Å and 4 O at 2.81 to 2.86 Å. A 4-fold site of O is empty, 2.50 Å from the S. Of the host's other atoms, these have drawn together: Ga–O from 3.30 to 2.04 Å and Ga–Ga from 3.62 to 2.79 Å.", "energy_eV": {"HSE06": 228.131}, "of_which_Kumagai_Oba_correction_eV": 0.578, "nearest_atoms": ["S -0.51 0.69 -0.91", "Ga -1.62 -0.84 0.27", "Ga -1.53 0.79 -2.90", "Ga 0.32 -2.37 2.49", "Ga -1.40 2.44 0.33", "Ga 0.28 1.00 2.52", "O 0.08 -0.70 3.41", "O -1.48 -2.14 1.67", "O -1.50 0.80 1.72", "Ga 2.69 -0.69 -0.91"], "next_state_found": {"method": "HSE06", "higher_by_eV": {"HSE06": 0.33}, "net_spin_μB": 0, "structure": "One S lies 0.63 Å from a 3-fold site of O, with 3 Ga at 2.19 to 2.42 Å and 2 O at 2.80 to 2.83 Å. A 3-fold site of O is empty, 2.51 Å from the S."}}, {"method": "HSE06", "charge": 1, "stable_for_fermi_levels_eV": null, "net_spin_μB": 1, "structure": "One S lies 0.54 Å from a 3-fold site of O, with 4 Ga at 2.19 to 2.78 Å and 2 O at 2.79 to 2.84 Å. A 3-fold site of O is empty, 2.61 Å from the S. Its largest moments, in μB, are 0.39 on Ga and 0.11 on Ga.", "energy_eV": {"HSE06": 231.714}, "of_which_Kumagai_Oba_correction_eV": 0.165}, {"method": "HSE06", "charge": 0, "stable_for_fermi_levels_eV": [2.99, 4.18], "net_spin_μB": 0, "structure": "One S lies 0.42 Å from a 3-fold site of O, with 3 Ga at 2.23 to 2.27 Å and 5 O at 2.84 to 2.89 Å. A 3-fold site of O is empty, 3.09 Å from the S. Of the host's other atoms, these have drawn together: Ga–Ga from 3.04 to 2.55 Å.", "energy_eV": {"HSE06": 234.12}, "of_which_Kumagai_Oba_correction_eV": 0, "nearest_atoms": ["S 0.93 -0.77 0.97", "Ga -0.12 -0.46 -0.98", "Ga -0.01 2.07 -0.70", "Ga -2.98 0.77 -1.34", "Ga 0.17 0.87 2.35", "Ga 0.14 -2.38 2.36"], "next_state_found": {"method": "HSE06", "higher_by_eV": {"HSE06": 0.13}, "net_spin_μB": 0, "structure": "One S lies 0.39 Å from a 3-fold site of O, with 3 Ga at 2.19 to 2.27 Å. A 3-fold site of O is empty, 3.18 Å from the S. Of the host's other atoms, these have drawn together: Ga–Ga from 3.04 to 2.55 Å."}}], "search": {"charges_tried": [-2, -1, 0, 1, 2, 3, 4, 5, 6, 7, 8], "r2SCAN_relaxations_in_the_small_cell": 707, "r2SCAN_relaxations_in_the_main_cell": 66, "HSE06_relaxations": 22}, "host_crystal": {"lattice": "relaxed in r²SCAN", "primitive_cell_Å": ["0.0000 3.0389 0.0000", "-1.3883 0.0000 5.6397", "6.1273 -1.5195 0.0024"], "atoms_Å": ["Ga 0.7000 0.0000 1.6630", "Ga 4.0390 1.5195 3.9792", "Ga 3.9246 0.0000 1.0480", "Ga 0.8144 1.5195 4.5941", "O 1.1667 0.0000 3.4363", "O 3.5723 1.5195 2.2059", "O 2.0360 0.0000 0.3591", "O 2.7030 1.5195 5.2830", "O 5.0319 0.0000 4.2674", "O -0.2929 1.5195 1.3748"], "static_permittivity_in_r2SCAN_xx_yy_zz": [10.2, 10.4, 12.2], "supercells": {"small": {"atoms": 80, "nearest_image_Å": 9.5}, "main": {"atoms": 170, "nearest_image_Å": 12.6, "matrix": [[-2, -2, -1], [-4, 1, 0], [1, -1, -2]], "k_point": [0.23, -0.188, -0.083]}, "large": {"atoms": 340, "nearest_image_Å": 16.3}}}, "notes_on_the_results": {"notes_with_values_in_HSE06_unless_they_name_another_method": ["S_O–v_O(+6) has a charge correction of 4.9 eV, so its energy is less sure.", "S_O–v_O(+6) fits a point charge poorly, so its correction may be off by 0.3 eV, by a rough estimate.", "S_O–v_O(+6) has a state in which atoms of the host have joined or left their sites, which isn't counted, whether the host or a guest holds the further holes. It would lie under the less positive charges for a Fermi level below 0.62 eV. The state that is given lies 0.42 eV above it.", "S_O–v_O(+8) has a state in which atoms of the host have joined or left their sites, which isn't counted, whether the host or a guest holds the further holes. It would lie under the less positive charges for a Fermi level below 0.58 eV.", "S_O(+4) has a charge correction of 2.5 eV, so its energy is less sure.", "S_O(+4) has a state in which atoms of the host have joined or left their sites, which isn't counted, whether the host or a guest holds the further holes. It would lie under the less positive charges for a Fermi level below 1.31 eV. The state that is given lies 0.26 eV above it.", "S_O(+5) has a state in which atoms of the host have joined or left their sites, which isn't counted, whether the host or a guest holds the further holes. It would lie under the less positive charges for a Fermi level below 1.03 eV.", "S_O(+6) has a state in which atoms of the host have joined or left their sites, which isn't counted, whether the host or a guest holds the further holes. It would lie under the less positive charges for a Fermi level below 1.29 eV.", "In HSE06 the host traps a hole by itself, 0.24 eV from the band's edge, so a further one that a defect holds no more than 0.05 eV deeper isn't counted."]}, "run_times": ["search of many r²SCAN relaxations, four at a time, in the small cell, 15 runs (79 to 80 atoms): 822 to 1,869 s each on 16 vCPUs (AMD EPYC, Intel Xeon).", "r²SCAN relaxation, in the main cell, 69 runs: 52 to 526 s each on 8 vCPUs (AMD EPYC, Intel Xeon).", "HSE06 band edges, in the primitive cell (10 atoms): 16 s on 32 vCPUs (AMD EPYC).", "r²SCAN band edges, in the primitive cell, 2 runs (10 atoms): 4 to 44 s each on 32 vCPUs (AMD EPYC).", "HSE06 relaxation, in the main cell, 23 runs: 6 to 25 s each on one H100.", "r²SCAN relaxation, in the large cell: 58 s on 32 vCPUs (AMD EPYC).", "r²SCAN relaxation, in the large cell, 4 runs: 7 to 8 s each on one H100.", "PBE0 relaxation, in the main cell, 5 runs: 6 to 7 s each on one H100.", "PBE0 band edges, in the primitive cell (10 atoms): 13 s on 32 vCPUs (AMD EPYC)."]}